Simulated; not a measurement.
{"formula": "BiSnSbO6", "space_group": "P312", "property": "band gap under pressure", "method": {"name": "r²SCAN, from cells of slightly less and more volume with the shape and atoms relaxed, at 0 K", "program": "dft", "known_error": "In our tests of r²SCAN on nine mostly stiff crystals without moments, the gap's dE/d ln V was on average 1.0 eV from the measured one and its dE/dP 7 meV per GPa, though a soft crystal's error per GPa can be many times that."}, "notes": ["The slopes leave out spin–orbit coupling, which can change them.", "The remaining notes are on the crystal's structure and ground state.", "With spin–orbit coupling a gap in r²SCAN is usually too narrow, so it needn't be nearer the real one than the gap without."], "structure": {"cell": {"a": 5.357, "c": 4.965}, "sites": [["Bi", "1a", 0, 0, 0], ["Sn", "1d", "1/3", "2/3", 0.5], ["Sb", "1f", "2/3", "1/3", 0.5], ["O", "6l", 0.3697, 0.01, 0.2791]], "relaxed_in": "r²SCAN", "starting_structure": "a calculated one, made by putting other elements into a structure from the Materials Project or the Crystallography Open Database and relaxing it with the learned potential PET-OMat"}, "values": {"gap_slope_with_pressure_meV_per_GPa": 12.2, "gap_slope_with_log_volume_eV": -1.69, "least_direct_gap_slope_with_log_volume_eV": -1.49, "hydrostatic_bulk_modulus_GPa": 138}, "ground_state": {"method": "r²SCAN", "program": "dft", "energy_above_hull_meV_per_atom": 30, "band_gap_eV": 2.78, "band_gap_with_spin_orbit_eV": 2.39, "magnetic_order": "none"}, "notes_on_the_results": {"notes": ["With 2% less and more volume (steps of 0.02 in ln V), and the shape and atoms relaxed, the pressure changes by +2.88 and −2.64 GPa, which is a bulk modulus of 138 GPa. Each 1% of volume changes a by 0.19% and c by 0.62%.", "The r²SCAN gap changes by +32 meV when squeezed and by −35 meV when stretched, so dE/d ln V is −1.69 eV and dE/dP is 12.2 meV per GPa.", "The least direct gap changes by +28 meV when squeezed and by −31 meV when stretched, so its dE/d ln V is −1.49 eV and its dE/dP is 10.8 meV per GPa.", "The remaining notes are on the crystal's structure and ground state.", "Without spin–orbit coupling, a wide gap in r²SCAN of an oxide of Bi is typically within about 10% of the measured edge of absorption."]}, "run_times": {"this_property": ["r²SCAN relaxation in a fixed cell, 5 runs (9 atoms, 392 k-points): from 7 s (1 step) to 13 s (2 steps) on 16 vCPUs (AMD EPYC), summing to 49 s.", "r²SCAN single point with band energies, 3 runs (9 atoms, bands at 40 k-points): from 9 s (81 k-points) to 10 s (96 k-points) on 4 vCPUs (AMD EPYC), summing to 29 s.", "Together these used 15 vCPU-minutes."]}}